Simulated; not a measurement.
{"fragment": "Ru(C2H5)Cp(CO)", "formula": "RuC8H10O", "abbreviations": {"Cp": "cyclopentadienyl, C5H5"}, "face": "Ru(10-11)", "about": "Part of a network of reactions for the thermal atomic layer deposition of Ru on itself. The slab was cut from the crystal at rev-vdW-DF2's lattice (a = 2.711, c = 4.276 Å), and is 6.5 Å thick, with its lowest 50% of atoms held. In rev-vdW-DF2 its surface energy is 10% above that of the lowest face that was tried, (0001). In rev-vdW-DF2's tests of this slab with Cl, CO and an adatom, a finer k-mesh than the energies' moved an energy of adsorption by up to 0.02 eV (1.0%), a wider cell (where the site was the same) by 0.008 eV (0.4%), and more held layers by 0.09 eV (4.8%), where the percentages are of those energies' mean size.", "method": "Plane-wave PAW DFT. rev-vdW-DF2 made the structures and vibrations, from starts that learned potentials proposed, and r²SCAN+rVV10, optB88-vdW and RPBE are single points on those structures. optB88-vdW is close kin to rev-vdW-DF2, so their agreement shows little, and RPBE has no dispersion, so it binds large fragments too weakly. A star marks what is adsorbed. Each fragment is alone in its cell on a clean face, where a film that grows is crowded and rough. Energies are electronic, with no zero-point energy unless they say so. The slab is Ru96, with its lowest 48 atoms held, in a cell of 1.59 nm² by 25 Å, with a dipole correction. Its k-mesh is 2×2 shifted for structures and 2×2 shifted for energies, which are extrapolated from a Gaussian smearing of 0.2 eV. Each energy had a search for lower electronic states. rev-vdW-DF2's also tested for a magnet, and the other methods have spin only where it found one. Free molecules and solids were relaxed in rev-vdW-DF2 too, in cells and meshes of their own, and each method has one cutoff for them and the slab. Atoms count as bonded within 1.22 times the sum of their covalent radii plus 0.1 Å, and hollows of different stacking aren't told apart. Wavenumbers are with the slab held still, so by the reduced mass the stretch of a bond to one of its atoms is too low, by up to about half where that atom is much the lighter.", "search": "The learned potential PET-MAD relaxed 112 starts, which were made by docking it at random sites. It then tried 96 changes to the lowest. Another learned potential relaxed 144 more starts. DFT relaxed 5 of the proposed structures. Its state came from none of those searches' starts, but from a second search or a saddle's descent.", "known_errors": ["Against 9 binding energies of H, O and small molecules on Ru, Rh and Ir, derived from measurements, the mean absolute error was 0.33 eV (29% of the mean size) in rev-vdW-DF2, 0.49 (43%) in r²SCAN+rVV10, 0.33 (29%) in optB88-vdW and 0.29 (25%) in RPBE. In rev-vdW-DF2, all of them were too strong. RPBE's error is mostly that of NH₃ and two alkanes, which it binds too weakly or not at all. In rev-vdW-DF2, 7 differences between them of over 0.2 eV (0.61 on average) were 25% off, and 100% had the right sign. So rev-vdW-DF2 missed our pass mark (0.2 eV and 25%, with differences under 50% off and 85% right in sign). Trends between faces are barely tested. No measured case had a halogen, a precursor or a large ligand, or was on Mo or a compound.", "In all 26 whole reactions that were checked against tabulated enthalpies (of metal halides, carbonyls and RuO₄), all four methods put the way from the gaseous precursor to the film too far uphill, by a mean 1.6 to 1.9 eV a molecule (47% to 57% of the mean size). Their spread doesn't show this error, and how it's shared among the steps is unknown.", "A random 75 early fragments were searched again, about three times as hard and from another seed. In rev-vdW-DF2 that found a state over 0.1 eV lower (3% of a mean formation energy) in 6 of them, by at most 0.8 eV. The larger ones among them had had about 50 to 65 starts on PET-MAD, where later ones have 112."], "first_starts_that_became_something_else_on_PET-MAD": {"Ru(cyclo[CCHCHCHCH])(C2H5)(CO)* + H*": 4, "Ru(C2H5)(Cp)* + CO*": 3, "RuCp(CO)* + C2H5*": 1, "RuH(cyclo[CCHCHCHCH])(C2H5)(CO)*": 1}, "formation_energy_eV": {"reaction": "Ru(solid) + 8 CH4(g) + H2O(g) → Ru(C2H5)Cp(CO)* + 12 H2(g)", "rev-vdW-DF2": 5.82, "r²SCAN+rVV10": 6.39, "optB88-vdW": 5.89, "RPBE": 8.88, "range": "3.06 eV, 45% of their mean size (0.57 eV without RPBE)", "signs": "agree"}, "in_rev-vdW-DF2": {"bonded": "Ru to 4 Ru; C to 1 Ru (×5); C to 2 Ru; O to 1 Ru", "bonds_to_the_slab_Å": {"Ru1–Ru(s)": [2.48, 2.56, 2.63, 2.72], "C9–Ru(s)": [2.23], "C11–Ru(s)": [2.28], "C13–Ru(s)": [2.12], "C15–Ru(s)": [2.35], "C17–Ru(s)": [2.22], "C19–Ru(s)": [2.07, 2.28], "O20–Ru(s)": [2.22]}, "own_bonds_Å": {"Ru1–C2": 2.1, "C2–C5": 1.53, "C9–C11": 1.44, "C11–C13": 1.48, "C13–C15": 1.48, "C9–C17": 1.48, "C15–C17": 1.44, "Ru1–C19": 1.95, "C19–O20": 1.24}, "bader_charge_e": -0.79, "bader_charges_e": {"Ru1": 0.4, "C2": -0.19, "C5": 0.02, "C9": -0.12, "C11": -0.12, "C13": -0.18, "C15": -0.12, "C17": -0.12, "C19": 0.45, "O20": -1.08}, "work_function_eV": {"clean": 5.2, "with_it": 4.59}, "d_band_centre_of_the_bonded_atoms_when_clean_eV": -1.38, "largest_move_of_a_slab_atom_Å": 0.13, "wavenumbers_cm-1": "39 56 81 100 102 108 127 142 162 167 201 235 257 291 298 303 369 401 470 502 556 570 617 741 744 747 753 813 859 867 901 908 924 953 972 982 1011 1030 1122 1180 1197 1231 1279 1322 1339 1355 1394 1431 1438 1459 2746 2905 2912 2961 2991 3006 3062 3075 3088 3107", "poses_and_their_eV_above_it_on_the_structures_mesh": [["Ru to 4 Ru; C to 1 Ru (×5); C to 2 Ru; O to 1 Ru", 0.0], ["Ru to 4 Ru; C to 1 Ru; H to 1 Ru; C to 2 Ru; O to 1 Ru", 0.73], ["Ru to 4 Ru; C to 1 Ru (×2); H to 1 Ru", 0.75], ["Ru to 4 Ru; C to 1 Ru (×2); H to 1 Ru (×2); C to 2 Ru; C to 3 Ru; O to 1 Ru", 0.77], ["Ru to 4 Ru; C to 1 Ru; H to 1 Ru; C to 2 Ru; O to 1 Ru", 0.85]], "structure_Å": "Ru1 0.00 0.00 1.65; C2 0.50 0.38 3.66; H3 0.17 -0.51 4.23; H4 1.59 0.44 3.73; C5 -0.16 1.67 4.15; H6 0.16 2.54 3.56; H7 -1.26 1.64 4.11; H8 0.12 1.86 5.20; C9 -4.41 -1.75 2.10; H10 -5.05 -2.50 2.55; C11 -2.98 -1.76 2.14; H12 -2.37 -2.57 2.56; C13 -2.48 -0.36 2.09; H14 -1.73 -0.04 2.86; C15 -3.68 0.49 1.95; H16 -3.68 1.55 2.23; C17 -4.85 -0.34 1.96; H18 -5.83 0.00 2.30; C19 1.66 -1.01 1.51; O20 2.39 -1.77 2.16; Ru(s) 1.87 0.14 -0.20; Ru(s) 0.08 -1.96 -0.24; Ru(s) -1.96 -0.36 0.04; Ru(s) -0.14 1.89 0.05; Ru(s) -3.71 -2.42 0.09; Ru(s) -4.56 0.12 -0.20; Ru(s) 2.74 -2.42 0.06"}, "notes_on_the_results": {"doubts": ["It is 0.73 eV higher in rev-vdW-DF2 in the lowest pose found with no bond past the usual limit."]}, "run_times": ["a search for a fragment's poses with the learned potential PET-MAD (116 atoms): 856 s on 16 vCPUs (AMD EPYC).", "relaxations with a learned potential, and not DFT (116 atoms): 34 s on one shared H100.", "rev-vdW-DF2 relaxation of a slab, 6 runs (96 to 116 atoms): 107 to 1,658 s each on 16 vCPUs (AMD EPYC, Intel Xeon).", "rev-vdW-DF2 single point on a slab, with a search for lower electronic states, 3 runs (96 to 116 atoms): 45 to 1,419 s each on 16 vCPUs (AMD EPYC, Intel Xeon).", "r²SCAN+rVV10 single point on a slab, with a search for lower electronic states, 2 runs (96 to 116 atoms): 321 to 422 s each on 16 vCPUs (AMD EPYC, Intel Xeon).", "optB88-vdW single point on a slab, with a search for lower electronic states, 2 runs (96 to 116 atoms): 58 to 76 s each on 16 vCPUs (AMD EPYC).", "RPBE single point on a slab, with a search for lower electronic states, 2 runs (96 to 116 atoms): 39 to 64 s each on 16 vCPUs (AMD EPYC).", "rev-vdW-DF2 force constants of an adsorbate by finite differences in the DFT code, 4 runs (116 atoms): 866 to 1,493 s each on 16 vCPUs (AMD EPYC)."]}